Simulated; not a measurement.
{"formula": "ThCdAsN", "space_group": "R-3m", "property": "relaxed structure and formation energy", "method": {"name": "r²SCAN", "program": "our DFT code", "known_error": "On compounds other than oxides and halides in our tests, it missed measured formation enthalpies by 0.06 eV per atom and volumes by 1.6% on average. Its competing phases and elements may have used any of our builds. Put on one zero, their energies agreed within 0.13 meV per atom in nine of ten, but about one magnetic run in fifty ended in another state."}, "notes": ["A learned potential took the relaxation's first steps, and DFT finished it. No distortion of lower symmetry was looked for, except any that an order of spins or orbitals brings, so the crystal may be unstable against one.", "The values with spin–orbit coupling rest on a further run, with no atom moved. All the others leave it out. In our tests on ThN and ThTe, the coupling raised the formation energy by 0.01 eV per atom in our DFT code, but by 0.06 and 0.03 in VASP.", "The hull is built from a list of measured and predicted phases of these elements, in the same method. Most of those were relaxed by a learned potential and then loosely by DFT, which in a few left the potential's cell as it was.", "In our tests the cohesive energies of Th to Cm missed by up to 1 eV per atom.", "The formation energy is relative to fcc Th, hcp Cd, black As (not its usual form) and N₂ molecules.", "Thorium has no stable isotope, so this crystal is radioactive.", "With spin–orbit coupling a gap in r²SCAN is usually too narrow, so it needn't be nearer the real one than the gap without."], "values": {"formation_energy_eV_per_atom": -1.225, "energy_above_hull_meV_per_atom": 22, "cohesive_energy_eV_per_atom": 4.89, "band_gap_eV": 0.78, "gap_is_direct": false, "least_direct_gap_eV": 0.94, "density_g_per_cm3": 8.59, "volume_Å3_per_atom": 20.94, "magnetic_order": "none", "formation_energy_with_spin_orbit_eV_per_atom": -1.224, "band_gap_with_spin_orbit_eV": 0.68, "least_direct_gap_with_spin_orbit_eV": 0.86, "dimensions_of_bonding": 3, "is_polar": false, "nearest_neighbours_Å": {"Th–N": 2.3, "Cd–As": 2.62}, "neighbours": {"Th": "4 N (1 at 2.30 and 3 at 2.48 Å), 3 As at 3.22 Å and 3 Th at 3.72 Å", "Cd": "4 As (3 at 2.62 and 1 at 2.93 Å) and 3 Cd at 3.09 Å [CdAs₄ tetrahedron, uneven bonds, angles 106 to 112°]", "As": "4 Cd (3 at 2.62 and 1 at 2.93 Å) and 3 Th at 3.22 Å", "N": "4 Th (1 at 2.30 and 3 at 2.48 Å)"}, "shortest_distances_of_other_pairs_Å": {"Th–Cd": 3.95}, "lowest_mixture_of_other_formulas": [{"formula": "ThAsN", "space_group": "Imm2", "share_of_atoms": 0.75, "formation_energy_eV_per_atom": -1.543, "structure_is_by_analogy": true}, {"formula": "Cd", "share_of_atoms": 0.25}], "energy_above_that_mixture_meV_per_atom": -68}, "structure": {"cell": {"a": 4.192, "c": 33.016}, "sites": [["Th", "6c", 0, 0, 0.1238], ["Cd", "6c", 0, 0, 0.3041], ["As", "6c", 0, 0, 0.3927], ["N", "6c", 0, 0, 0.1933]], "relaxed_in": "r²SCAN", "before_relaxation": {"source": "a calculated one from the Alexandria database", "space_group": "R-3m", "cell": {"a": 4.21, "c": 33.175}, "sites": [["Th", "6c", 0, 0, 0.124], ["Cd", "6c", 0, 0, 0.3041], ["As", "6c", 0, 0, 0.3937], ["N", "6c", 0, 0, 0.1933]]}}, "notes_on_the_results": {"notes": ["Through its 3 As and 4 N, Th shares edges with 9 Th and 3 Cd, and corners with 6 Cd. Through its 4 As, Cd shares edges with 3 Th and 3 Cd, and corners with 6 Th and 6 Cd (Cd–As–Cd 106°).", "The crystal lies 22 meV per atom above another structure of this formula, one from our own calculations in space group P4/nmm. That structure has a formation energy of −1.247 eV per atom and 20.5 Å³ per atom, and is listed with 8 atoms in its primitive cell. On its own mesh of k-points, that structure's gap is 1.2 eV in r²SCAN.", "The relaxed crystal is itself among the listed phases, one from Alexandria.", "No moments survive from a start with parallel spins.", "The band gap is indirect, from the zone-boundary point k = (0, 0, 1.5) to Γ. At their nearest, the two edges' k-points lie 0.29 Å⁻¹ apart. The least direct gap lies at Γ. Here k is in the reciprocal axes of the conventional cell.", "At its size, the gap in r²SCAN is typically 20 to 40% too narrow, by our tests, and can be under half the real one."]}, "run_times": {"relaxation_and_ground_state": ["The learned potential PET-MAD, first guess at the structure, which DFT may not use (8 atoms): 17 s on 4 vCPUs (AMD EPYC).", "Our DFT code, r²SCAN single point, 4 runs (8 atoms): from 9 s (100 k-points) to 28 s (392 k-points) on 4 vCPUs (Intel Xeon), summing to 67 s.", "Our DFT code, r²SCAN relaxation (8 atoms, 121 k-points, 8 steps): 26 s on 4 vCPUs (Intel Xeon).", "Our DFT code, r²SCAN single point with band energies, 2 runs (8 atoms, 169 k-points): 13 s (bands at 6 k-points) and 24 s (bands at 88 k-points) on 4 vCPUs (Intel Xeon).", "Our DFT code, r²SCAN+SOC single point with band energies (8 atoms, 100 k-points, bands at 10 k-points): 27 s on 4 vCPUs (Intel Xeon).", "Our DFT code, r²SCAN+SOC single point with band energies (8 atoms, 100 k-points, with a search for the band edges over many further k-points): 6 s on 16 vCPUs (AMD EPYC).", "Together these used 13 vCPU-minutes."]}}